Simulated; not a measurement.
{"material": "amorphous SiO₂/largely crystalline HfO₂ with an oxide layer of 75% Ti and 25% Tb", "family": "dipole layers between amorphous silica and largely crystalline hafnia", "design": {"dopant": "Tb", "codopant": "Ti", "share": 75}, "added_cations_1e14_per_cm2": {"Tb": 1.81, "Ti": 5.44}, "method": "Learned potentials made this structure. NEP89 quenched the two films, and PET-MAD relaxed them, and then, with every mass set to 25 u, melted the middle of the stack at 5000 K, held it at 3200 K for 4.5 ps, cooled it to 1400 K in 9 ps and then to 100 K, and relaxed it. r²SCAN in our DFT code at 500 eV (PAW, Γ point, dipole correction) then relaxed it for up to 12 steps, towards 0.12 eV/Å. Atoms tagged 0 stayed where the potentials put them, and those tagged 2 moved as one body. The undoped stacks' and crystalline oxides' values were calculated beforehand in our DFT code, with the same PAW files. A threshold shift is the vacuum step of a blank, which is the same stack with a layer of HfO₂, less this stack's. The learned potential is poor for open 4f shells, so it melted Y in place of Tb, and only the DFT relaxation tells the two apart. There Tb is trivalent, with its 4f electrons held in the core, so their levels are left out of the gap.", "check_against_measurements": "This method missed its check: for six elements, differences between mean shifts were 0.32 V off, where 0.25 was allowed and predicting no change gives 0.44. That supports a large change's direction, and not its size. The other quantities are unchecked. No measured shift was compared for Tb. Measured with Ti alone, in other stacks: about +0.25 V for 1 nm of its oxide (Maeng et al., Applied Physics Letters 96, 082905, 2010).", "limits": "There is no silicon channel, gate metal or fixed charge, and the layer was put at the interface by hand. The potentials have no explicit long-range electrostatics. PET-MAD's energies favour large dipoles more than r²SCAN's do, so it probably exaggerates differences between layers. The slab's free faces can set its gap. The melt's height is fixed by an assumed volume for each oxide, which the added thickness mostly repeats.", "note": "This is one small glass. Its step scatters from glass to glass by 0.6 to 1.2 V, depending on the layer, so only the mean of many is a prediction. A state's shares are as our DFT code divides it among the atoms, and another division would give other shares.", "caution": "Some of these results are doubtful; see the notes after them.", "zero_of_the_shifts": "The blank only adds HfO₂ to HfO₂, which should shift nothing, yet its vacuum step lies 0.26 ± 0.05 V from that of the stack with no layer, for an unknown cause. So the zero of these shifts is unsure by about that much, and those from the blank were mostly more negative than the measured ones. This layer's mean shift is negative from the blank and positive from the stack with no layer, so the calculation doesn't show which way it moves a threshold.", "threshold_shift_of_all_cells_V": {"mean": -0.127, "standard_error": 0.06, "cells": 128, "mean_from_the_stack_with_no_layer": 0.138}, "r2SCAN": {"vacuum_step_hafnia_less_silica_eV": -1.676, "slab_gap_eV": 3.081, "highest_filled_state_shares": {"O": 0.95, "Si": 0.03, "Hf": 0.0, "Ti": 0.0, "Tb": 0.01}, "lowest_empty_state_shares": {"O": 0.21, "Si": 0.01, "Hf": 0.01, "Ti": 0.77, "Tb": 0.01}, "threshold_shift_V": 0.701, "largest_force_left_eV_per_angstrom": 0.437, "dopants": {"Tb": {"effective_coordination_number": 4.7, "oxygen_bond_angstrom": 2.239, "share_of_its_oxygens_on_Si": 0.5, "share_of_its_oxygens_on_Hf": 0.4}, "Ti": {"effective_coordination_number": 3.83, "oxygen_bond_angstrom": 1.831, "share_of_its_oxygens_on_Si": 0.37, "share_of_its_oxygens_on_Hf": 0.37}}, "Si_O_Si_bridges": 43, "oxygens_on_one_Si": 10, "O_O_bonds": 0}, "structure_from_the_learned_potentials": {"cell_angstrom": [10.5, 10.5, 29.0], "elements": "O O O O O O Si O Si Si Si O O O O O Si Si Si O O O O O O Si Si Si O O O Si O O O O Si O O O O Si O O O O Si Si O O Si Si O O Si O O O O O Si Si Si Si O O O Si O O O Si O O Hf O O Hf O Hf O O O Hf O Hf O O O O Hf O Hf Hf Hf Hf O O O O O O Hf O O O Hf O Hf O O O O Hf O O Hf Hf O O O Hf O O Hf O Hf O O O Hf Hf O O O Hf Hf O O O O Hf O O Ti O Ti Tb O O O O O O O O Ti Tb O Ti O O O Ti Ti O O", "tags": "10111001101101000101001001100010000101111001000010001111001111100101010121112212222122111221211121121122211112112222121221122112211122122111222111111111111111111111111", "positions_angstrom": [[7.761, 2.632, 9.722], [5.072, 6.774, 6.434], [5.741, 5.636, 9.721], [8.075, 4.348, 11.69], [9.878, 10.216, 12.078], [7.881, 7.636, 6.096], [1.552, 8.604, 6.439], [5.94, 8.07, 10.776], [4.132, 5.242, 9.753], [4.148, 9.952, 6.271], [8.378, 0.137, 11.635], [3.49, 6.469, 10.622], [2.979, 3.093, 6.341], [3.894, 1.64, 12.666], [3.766, 5.393, 8.163], [9.77, 1.144, 8.528], [4.413, 2.364, 6.572], [6.028, 8.754, 12.211], [8.202, 1.289, 8.932], [3.576, 3.902, 10.419], [1.189, 4.68, 7.922], [5.832, 3.13, 6.264], [2.1, 10.347, 12.18], [2.469, 7.542, 7.303], [9.342, 5.638, 5.375], [2.379, 7.589, 13.911], [3.618, 0.236, 11.837], [9.357, 4.074, 5.822], [6.7, 7.83, 8.288], [0.802, 9.751, 7.302], [1.064, 6.649, 9.86], [0.252, 5.694, 8.784], [4.373, 0.968, 5.724], [9.897, 6.681, 7.783], [2.63, 5.498, 5.84], [8.047, 6.678, 10.241], [3.447, 0.871, 8.725], [8.251, 1.694, 12.115], [0.731, 9.961, 9.941], [5.962, 2.86, 11.679], [9.594, 6.29, 12.262], [7.42, 2.819, 6.544], [1.883, 1.278, 8.542], [4.336, 3.915, 13.585], [0.444, 3.66, 5.734], [4.423, 2.023, 8.161], [1.805, 4.212, 6.466], [0.62, 0.262, 8.542], [7.353, 9.656, 12.368], [3.784, 10.035, 7.864], [9.432, 7.019, 6.243], [6.34, 7.835, 6.71], [4.711, 9.706, 12.375], [9.82, 4.863, 9.828], [6.571, 7.03, 9.712], [1.522, 5.247, 12.145], [8.34, 2.939, 5.136], [7.462, 1.465, 7.477], [2.078, 7.725, 12.318], [3.793, 0.559, 10.273], [5.18, 2.606, 13.055], [8.91, 5.546, 10.99], [1.984, 6.502, 11.22], [3.541, 6.37, 6.888], [8.438, 3.956, 7.22], [7.979, 0.088, 10.024], [2.795, 9.296, 5.566], [7.526, 2.9, 11.294], [5.598, 9.187, 6.146], [0.765, 1.859, 11.234], [0.24, 7.899, 5.699], [0.745, 0.269, 11.366], [7.742, 3.108, 21.846], [6.047, 3.454, 18.621], [2.081, 6.568, 19.791], [8.876, 4.97, 16.912], [7.741, 10.109, 21.847], [3.903, 1.355, 22.343], [1.398, 2.493, 14.198], [1.237, 6.604, 23.438], [7.785, 1.357, 23.803], [10.269, 6.606, 22.044], [10.268, 3.105, 22.046], [7.631, 2.944, 19.751], [2.532, 4.854, 23.814], [1.238, 3.104, 23.439], [0.995, 4.815, 20.129], [6.133, 2.134, 14.22], [6.706, 0.555, 17.721], [7.785, 4.856, 23.801], [6.492, 3.103, 23.433], [3.594, 8.281, 20.199], [9.155, 4.855, 22.331], [2.202, 3.105, 19.778], [4.537, 4.794, 18.22], [7.581, 10.27, 19.579], [0.091, 1.354, 23.859], [3.624, 4.809, 20.098], [3.97, 10.056, 18.358], [5.345, 1.353, 23.864], [8.464, 1.599, 15.341], [3.528, 2.93, 18.257], [1.238, 10.103, 23.439], [0.091, 4.855, 23.86], [2.491, 6.608, 21.857], [5.926, 6.233, 18.726], [10.16, 4.702, 18.448], [8.575, 4.956, 19.98], [4.979, 1.417, 18.48], [10.268, 10.104, 22.048], [9.072, 10.124, 18.174], [3.611, 1.344, 20.219], [5.016, 10.104, 22.051], [6.492, 6.603, 23.432], [2.532, 1.357, 23.815], [5.344, 8.353, 23.864], [4.755, 8.123, 18.434], [9.155, 1.354, 22.331], [0.471, 1.689, 16.384], [2.49, 3.109, 21.856], [7.742, 6.608, 21.846], [7.548, 6.858, 19.702], [1.096, 8.365, 20.062], [2.533, 8.356, 23.813], [3.904, 8.354, 22.341], [8.914, 8.402, 20.182], [10.238, 8.443, 18.558], [5.345, 4.854, 23.864], [7.784, 8.356, 23.801], [8.914, 1.278, 20.213], [2.388, 10.082, 19.715], [10.301, 1.233, 18.223], [0.09, 8.353, 23.861], [5.016, 3.104, 22.051], [3.658, 6.585, 14.284], [6.492, 10.103, 23.433], [9.156, 8.354, 22.331], [6.356, 1.325, 20.074], [5.204, 7.971, 16.495], [6.369, 8.603, 19.604], [5.016, 6.603, 22.049], [3.903, 4.854, 22.343], [2.49, 10.11, 21.857], [3.379, 6.593, 18.222], [7.858, 6.249, 16.34], [5.899, 7.805, 13.52], [6.575, 1.118, 15.724], [2.636, 2.546, 16.085], [1.128, 1.358, 19.742], [0.534, 6.578, 18.281], [3.706, 4.548, 16.288], [8.779, 6.775, 14.92], [1.133, 3.465, 17.98], [6.006, 10.078, 15.059], [4.771, 1.693, 16.429], [1.086, 9.928, 18.096], [4.9, 8.641, 14.852], [2.194, 3.244, 12.019], [9.074, 2.886, 18.37], [10.105, 2.4, 14.881], [1.043, 6.96, 14.588], [3.057, 8.926, 14.58], [9.946, 4.209, 14.527], [10.13, 5.95, 13.952], [4.646, 5.211, 14.884], [6.226, 5.468, 15.743], [8.394, 7.324, 17.909]]}, "structure_after_r2SCAN": {"cell_angstrom": [10.5, 10.5, 29.0], "elements": "O O O O O O Si O Si Si Si O O O O O Si Si Si O O O O O O Si Si Si O O O Si O O O O Si O O O O Si O O O O Si Si O O Si Si O O Si O O O O O Si Si Si Si O O O Si O O O Si O O Hf O O Hf O Hf O O O Hf O Hf O O O O Hf O Hf Hf Hf Hf O O O O O O Hf O O O Hf O Hf O O O O Hf O O Hf Hf O O O Hf O O Hf O Hf O O O Hf Hf O O O Hf Hf O O O O Hf O O Ti O Ti Tb O O O O O O O O Ti Tb O Ti O O O Ti Ti O O", "tags": "10111001101101000101001001100010000101111001000010001111001111100101010121112212222122111221211121121122211112112222121221122112211122122111222111111111111111111111111", "positions_angstrom": [[7.751, 2.614, 9.755], [5.072, 6.774, 6.434], [5.733, 5.672, 9.744], [8.003, 4.372, 11.666], [9.786, 10.224, 12.084], [7.881, 7.636, 6.096], [1.552, 8.604, 6.439], [5.967, 8.09, 10.801], [4.133, 5.283, 9.742], [4.148, 9.952, 6.271], [8.29, 0.172, 11.666], [3.469, 6.499, 10.624], [2.979, 3.093, 6.341], [3.814, 1.609, 12.657], [3.766, 5.393, 8.163], [9.77, 1.144, 8.528], [4.413, 2.364, 6.572], [5.943, 8.766, 12.242], [8.202, 1.289, 8.932], [3.609, 3.901, 10.326], [1.189, 4.68, 7.922], [5.832, 3.13, 6.264], [1.979, 10.457, 12.116], [2.469, 7.542, 7.303], [9.342, 5.638, 5.375], [2.029, 7.759, 13.76], [3.524, 0.233, 11.816], [9.357, 4.074, 5.822], [6.7, 7.83, 8.288], [0.802, 9.751, 7.302], [1.06, 6.683, 9.783], [0.252, 5.694, 8.784], [4.373, 0.968, 5.724], [9.897, 6.681, 7.783], [2.63, 5.498, 5.84], [8.054, 6.678, 10.206], [3.447, 0.871, 8.725], [8.219, 1.75, 12.216], [0.674, 9.89, 9.905], [5.901, 2.839, 11.679], [9.59, 6.26, 12.21], [7.42, 2.819, 6.544], [1.883, 1.278, 8.542], [3.988, 3.948, 13.305], [0.444, 3.66, 5.734], [4.423, 2.023, 8.161], [1.805, 4.212, 6.466], [0.62, 0.262, 8.542], [7.202, 9.772, 12.408], [3.784, 10.035, 7.864], [9.432, 7.019, 6.243], [6.34, 7.835, 6.71], [4.528, 9.607, 12.34], [9.837, 4.838, 9.831], [6.571, 7.054, 9.717], [1.527, 5.242, 12.012], [8.34, 2.939, 5.136], [7.462, 1.465, 7.477], [1.787, 7.822, 12.154], [3.779, 0.579, 10.275], [4.999, 2.694, 13.005], [8.886, 5.532, 10.952], [1.933, 6.54, 11.149], [3.541, 6.37, 6.888], [8.438, 3.956, 7.22], [7.944, 0.124, 10.059], [2.795, 9.296, 5.566], [7.461, 2.914, 11.304], [5.598, 9.187, 6.146], [0.545, 1.817, 10.97], [0.24, 7.899, 5.699], [0.616, 0.26, 11.284], [6.69, 3.138, 21.493], [5.033, 3.472, 18.299], [1.088, 6.604, 19.421], [8.127, 5.023, 16.45], [6.69, 10.139, 21.494], [2.852, 1.384, 21.99], [0.89, 2.484, 13.64], [0.186, 6.633, 23.085], [6.734, 1.386, 23.45], [9.218, 6.635, 21.692], [9.218, 3.135, 21.694], [6.63, 2.931, 19.409], [1.481, 4.884, 23.462], [0.187, 3.133, 23.086], [0.021, 4.826, 19.767], [5.898, 2.427, 14.275], [5.925, 0.779, 17.504], [6.734, 4.886, 23.448], [5.441, 3.133, 23.08], [2.592, 8.301, 19.851], [8.104, 4.884, 21.978], [1.153, 3.053, 19.386], [3.564, 4.835, 17.96], [6.674, 10.313, 19.286], [-0.96, 1.384, 23.506], [2.601, 4.821, 19.756], [3.037, 10.095, 18.022], [4.294, 1.383, 23.511], [8.12, 1.504, 15.609], [2.516, 2.953, 17.828], [0.187, 10.133, 23.086], [-0.96, 4.885, 23.508], [1.44, 6.637, 21.504], [4.922, 6.255, 18.477], [9.151, 4.695, 18.169], [7.56, 4.974, 19.63], [4.02, 1.469, 18.158], [9.216, 10.133, 21.695], [8.169, 10.194, 17.879], [2.566, 1.4, 19.851], [3.965, 10.134, 21.698], [5.441, 6.633, 23.079], [1.481, 1.387, 23.463], [4.294, 8.383, 23.511], [3.791, 8.167, 18.14], [8.104, 1.384, 21.978], [0.096, 1.67, 15.832], [1.439, 3.138, 21.503], [6.691, 6.638, 21.493], [6.573, 6.9, 19.354], [0.115, 8.44, 19.694], [1.482, 8.386, 23.46], [2.853, 8.383, 21.989], [7.934, 8.43, 19.834], [9.297, 8.508, 18.192], [4.294, 4.884, 23.511], [6.733, 8.385, 23.448], [7.865, 1.337, 19.944], [1.357, 10.146, 19.3], [9.384, 1.332, 17.445], [-0.96, 8.382, 23.508], [3.965, 3.134, 21.698], [3.359, 6.813, 14.027], [5.441, 10.132, 23.08], [8.104, 8.384, 21.978], [5.316, 1.321, 19.766], [4.616, 8.106, 16.307], [5.415, 8.644, 19.251], [3.965, 6.633, 21.697], [2.852, 4.883, 21.99], [1.439, 10.14, 21.504], [2.413, 6.637, 17.85], [7.246, 6.4, 15.916], [5.781, 7.854, 13.559], [6.195, 1.2, 15.667], [2.164, 2.58, 15.579], [0.082, 1.333, 19.236], [-0.439, 6.597, 17.963], [3.088, 4.639, 15.914], [8.429, 6.948, 14.675], [0.006, 3.364, 17.657], [5.661, 10.198, 14.888], [4.015, 1.628, 16.098], [0.16, 9.911, 17.606], [4.52, 8.772, 14.665], [2.05, 3.217, 11.671], [8.07, 2.88, 18.043], [9.743, 2.411, 14.364], [0.743, 7.08, 14.478], [2.661, 9.106, 14.422], [9.639, 4.215, 14.395], [9.827, 6.035, 13.955], [4.124, 5.293, 14.582], [5.68, 5.559, 15.343], [7.475, 7.346, 17.564]]}, "notes_on_the_results": {"known_limit": "Where our DFT code holds a lanthanide's 4f shell in the core, it uses pslibrary's PAW files with an added f projector. That projector was set by agreement with VASP, so a repeat in VASP isn't wholly independent. "}, "run_times": ["melt and quench of 2 cells with the learned potential PET-MAD, 64 runs (167 atoms): 2,082 to 5,155 s each on 4 vCPUs (AMD EPYC, Intel Xeon).", "r²SCAN relaxation in our DFT code, 128 runs (167 atoms): 120 to 1,335 s each on 16 vCPUs (AMD EPYC, Intel Xeon).", "HSE06 single point in our DFT code, 4 runs (167 atoms): 457 to 1,070 s each on 16 vCPUs (AMD EPYC, Intel Xeon)."]}